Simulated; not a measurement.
{"material": "Ir(001) on Sn-ended SrSnO₃(010) (orthorhombic perovskite structure)", "family": "metal films on oxides and halides", "design": {"metal": "Ir(001)", "substrate": "SrSnO3(010):Sn"}, "interface": "Ir(001) on Sn-ended SrSnO₃(010) (orthorhombic perovskite structure)", "metal_structure": "fcc", "model": "A clean film on a clean face, at 0 K. It is strained to a common cell with at least six of its atoms to a layer, and never to a smaller one or a multiple of that, even where the two lattices match, so it usually meets the face at many different sites. The work of adhesion is the work to part them, or twice the metal's surface energy if that is less. The contact angle follows from it by the Young–Dupré equation.", "method": "r²SCAN+rVV10 with PAW at 450 eV, in the DFT code. The learned potential PET-MAD searched for the face's reconstruction and the film's placing, and DFT relaxed the lowest that it found, with the ceramic's lower half held and the film's outer layers rigid. There is no dipole correction. Each material's crystal and surface energy, and an insulator's band edges, were calculated once beforehand, and aren't among this design's timed runs.", "check_against_measurements": {"summary": "The work of adhesion was compared with published wetting, mostly read at second hand (Harding 1970, Ogino 1973, Li 1992, Gladkikh 2015, and others). Nearly all is of liquid drops, whose works were divided by 0.78, the median ratio of the liquids' measured tensions to the calculated surface energies. On 46 pairs, changes were 0.73 J/m² off, against 0.84 for predicting none, but changes of substrate alone were no better than predicting none, and Fe, Co and Ni on silica came out about 1 J/m² too low. So the least change is supported only for a change of metal. A single contact angle, fitted to all pairs, does better, at 0.60. Pairs that reacted in the laboratory were left out, though some are allowed here, such as Ti on MgO. The angle was not scored, and the height and the barrier are unchecked. Three pairs that were found later, on Y₂O₃ and BaTiO₃, were missed by 0.4 to 0.6 J/m², and leave those figures nearly as they are. Only 16 of the listed crystals were compared, so the rest are unchecked, as are films of Sb, Bi and compounds.", "properties": {"work of adhesion": {"bar": "missed, with an error in a change of 0.73 J/m² where at most 0.45 was allowed, and 73% of signs right where 80% were needed", "least_change_taken_as_resolved": "0.8 J/m²"}}, "failed": {"a work of adhesion's change between two substrates": "an error in a change of 0.68 J/m², against a bar of 0.45 and 0.60 for predicting no change"}}, "warnings": ["This face's ending names its highest atoms, or an ionic crystal's highest cation, which needn't make up its whole outer plane."], "work_of_adhesion_J_per_m2": 2.37, "work_to_part_J_per_m2": 2.37, "work_to_part_before_sides_relax_J_per_m2": 3.67, "work_to_part_by_PET_MAD_J_per_m2": 1.61, "given_back_as_sides_relax_J_per_m2": {"film": 0.1, "ceramic": 1.2}, "contact_angle_degrees": 109, "metal_surface_energy_J_per_m2": 3.55, "ceramic_surface_energy_mean_of_both_faces_J_per_m2": 1.5, "first_layer_above_highest_ceramic_atom_angstrom": 1.61, "first_layer_to_nearest_ceramic_atom": {"Ir–Sr": {"least_angstrom": 4.49, "mean_angstrom": 4.82, "film_atoms": 9, "film_atoms_near_the_least": 5, "near_means_within_angstrom": 0.35}, "Ir–O": {"least_angstrom": 2.04, "mean_angstrom": 2.58, "film_atoms": 9, "film_atoms_near_the_least": 5, "near_means_within_angstrom": 0.35}, "Ir–Sn": {"least_angstrom": 2.61, "mean_angstrom": 2.95, "film_atoms": 9, "film_atoms_near_the_least": 5, "near_means_within_angstrom": 0.35}}, "in_the_top_angstrom_of_a_cell_of_the_bare_face": "4 O and 2 Sn", "area_angstrom2": 65.2, "film_principal_strains": [-0.0067, -0.0084], "angle_as_laid_between_film_shortest_in_plane_bond_and_face_shortest_repeat_degrees": 44.9, "k_mesh": [3, 3, 1], "electron_barrier_with_HSE06_edges_eV": 1.26, "ceramic_HSE06_gap_on_its_mesh_eV": 3.64, "barrier_range_over_the_middle_atoms_eV": 0.45, "barrier_definition": "The bulk's HSE06 conduction edge, lined up on the electrostatic potential at the slab's middle atoms, less the slab's r²SCAN+rVV10 Fermi level. The range is the span of those atoms' line-ups. That span is between single sites of a thin, relaxed slab, and isn't the mean's error. In 173 test designs the innermost atoms alone moved the mean by at most about 0.25 eV.", "bulk_HSE06_and_r2SCAN_edges_seconds_on_16_CPUs": 79, "crystals": ["SrSnO₃ is indexed in Pnma, with a = 5.713 Å, b = 8.066 Å, c = 5.703 Å, as DFT relaxed it. It started from the Crystallography Open Database's entry 9014162, which PET-MAD relaxed first."], "structure_relaxed_by_PET_MAD": {"cell_angstrom": [[5.703, 5.713, 0.0], [-5.703, 5.713, 0.0], [0.0, 0.0, 33.376]], "elements": ["Sr", "Sr", "Sr", "Sr", "O", "O", "O", "O", "O", "O", "O", "O", "Sn", "Sn", "Sn", "Sn", "O", "O", "O", "O", "Sr", "Sr", "Sr", "Sr", "O", "O", "O", "O", "O", "O", "O", "O", "Sn", "Sn", "Sn", "Sn", "O", "O", "O", "O", "Sr", "Sr", "Sr", "Sr", "O", "O", "O", "O", "O", "O", "O", "O", "Sn", "Sn", "Sn", "Sn", "O", "O", "O", "O", "Sr", "Sr", "Sr", "Sr", "O", "O", "O", "O", "O", "O", "O", "O", "Sn", "Sn", "Sn", "Sn", "O", "O", "O", "O", "Ir", "Ir", "Ir", "Ir", "Ir", "Ir", "Ir", "Ir", "Ir", "Ir", "Ir", "Ir", "Ir", "Ir", "Ir", "Ir", "Ir", "Ir", "Ir", "Ir", "Ir", "Ir", "Ir", "Ir", "Ir", "Ir", "Ir", "Ir", "Ir", "Ir", "Ir", "Ir", "Ir", "Ir", "Ir", "Ir"], "positions_angstrom": [[-2.762, 5.908, 5.661], [2.941, 5.908, 5.661], [-0.092, 3.051, 5.661], [-0.092, 8.764, 5.661], [-2.559, 8.476, 5.5], [-2.559, 2.762, 5.5], [5.408, 5.619, 5.5], [-0.295, 5.619, 5.5], [1.687, 4.556, 7.308], [-4.016, 4.556, 7.308], [1.162, 1.699, 7.308], [1.162, 7.413, 7.308], [2.841, 2.872, 7.51], [-2.862, 2.872, 7.51], [0.008, 0.015, 7.51], [0.008, 5.728, 7.51], [-1.671, 6.908, 7.791], [4.032, 6.908, 7.791], [-1.183, 9.765, 7.792], [-1.183, 4.052, 7.792], [2.874, 5.556, 9.565], [-2.829, 5.556, 9.565], [-0.024, 8.412, 9.565], [-0.024, 2.699, 9.565], [2.492, 2.936, 9.552], [2.492, 8.65, 9.552], [-5.344, 5.793, 9.552], [0.359, 5.793, 9.552], [-1.231, 9.806, 11.308], [-1.231, 4.092, 11.308], [-1.621, 6.949, 11.308], [4.083, 6.949, 11.308], [0.0, 0.0, 11.568], [-0.0, 5.713, 11.568], [2.852, 2.857, 11.568], [-2.852, 2.857, 11.568], [1.236, 1.616, 11.854], [1.236, 7.33, 11.854], [1.615, 4.473, 11.854], [-4.088, 4.473, 11.854], [-2.862, 5.844, 13.582], [2.818, 5.834, 13.601], [0.013, 2.986, 13.58], [0.027, 8.724, 13.586], [-2.529, 8.621, 13.596], [-2.494, 2.815, 13.612], [5.348, 5.649, 13.604], [-0.308, 5.569, 13.607], [1.562, 4.44, 15.614], [-4.12, 4.441, 15.388], [1.262, 1.619, 15.34], [1.295, 7.279, 15.349], [2.866, 2.853, 15.619], [-2.838, 2.87, 15.651], [5.722, 5.742, 15.628], [-0.026, 5.737, 15.642], [-1.608, 6.972, 15.644], [4.16, 7.027, 15.866], [-1.303, 9.903, 15.869], [-1.266, 4.137, 15.95], [2.792, 5.721, 17.5], [-2.754, 5.68, 17.583], [-0.044, 8.58, 17.501], [0.137, 2.733, 17.588], [2.761, 2.497, 17.693], [2.344, 8.505, 17.729], [-5.2, 5.767, 17.691], [0.062, 6.161, 17.742], [-1.262, 9.868, 19.119], [-1.373, 4.17, 18.956], [-1.865, 6.762, 20.037], [4.189, 7.019, 19.005], [-5.799, 5.732, 19.654], [-0.094, 5.511, 19.694], [2.88, 3.013, 19.689], [3.031, 8.549, 19.653], [1.171, 1.806, 20.037], [0.864, 7.217, 20.55], [1.542, 4.454, 19.159], [-4.148, 4.381, 20.064], [-2.166, 13.82, 22.19], [-0.35, 11.858, 22.239], [-4.087, 15.749, 22.095], [-3.995, 11.868, 22.122], [-2.193, 9.95, 22.149], [-5.954, 13.849, 22.107], [-0.292, 15.755, 22.141], [1.46, 13.755, 22.01], [-2.137, 17.678, 22.031], [-2.197, 15.763, 23.981], [-0.282, 13.806, 24.064], [1.638, 11.908, 24.004], [-4.072, 13.836, 24.036], [-2.218, 11.899, 24.061], [-0.269, 9.97, 24.038], [-5.981, 11.902, 24.035], [-4.086, 9.96, 23.967], [-2.185, 8.078, 23.993], [-2.183, 13.805, 25.959], [-0.282, 11.901, 25.959], [-4.085, 15.709, 25.959], [-4.085, 11.901, 25.959], [-2.183, 9.996, 25.959], [-5.986, 13.805, 25.959], [-0.282, 15.709, 25.959], [1.619, 13.805, 25.959], [-2.183, 17.614, 25.959], [-2.183, 15.709, 27.876], [-0.282, 13.805, 27.876], [1.619, 11.901, 27.876], [-4.085, 13.805, 27.876], [-2.183, 11.901, 27.876], [-0.282, 9.996, 27.876], [-5.986, 11.901, 27.876], [-4.085, 9.996, 27.876], [-2.183, 8.092, 27.876]]}, "structure_relaxed_by_DFT": {"cell_angstrom": [[5.703, 5.713, 0.0], [-5.703, 5.713, 0.0], [0.0, 0.0, 33.376]], "elements": ["Sr", "Sr", "Sr", "Sr", "O", "O", "O", "O", "O", "O", "O", "O", "Sn", "Sn", "Sn", "Sn", "O", "O", "O", "O", "Sr", "Sr", "Sr", "Sr", "O", "O", "O", "O", "O", "O", "O", "O", "Sn", "Sn", "Sn", "Sn", "O", "O", "O", "O", "Sr", "Sr", "Sr", "Sr", "O", "O", "O", "O", "O", "O", "O", "O", "Sn", "Sn", "Sn", "Sn", "O", "O", "O", "O", "Sr", "Sr", "Sr", "Sr", "O", "O", "O", "O", "O", "O", "O", "O", "Sn", "Sn", "Sn", "Sn", "O", "O", "O", "O", "Ir", "Ir", "Ir", "Ir", "Ir", "Ir", "Ir", "Ir", "Ir", "Ir", "Ir", "Ir", "Ir", "Ir", "Ir", "Ir", "Ir", "Ir", "Ir", "Ir", "Ir", "Ir", "Ir", "Ir", "Ir", "Ir", "Ir", "Ir", "Ir", "Ir", "Ir", "Ir", "Ir", "Ir", "Ir", "Ir"], "positions_angstrom": [[-2.762, 5.908, 5.661], [2.941, 5.908, 5.661], [-0.092, 3.051, 5.661], [-0.092, 8.764, 5.661], [-2.559, 8.476, 5.5], [-2.559, 2.762, 5.5], [5.408, 5.619, 5.5], [-0.295, 5.619, 5.5], [1.687, 4.556, 7.308], [-4.016, 4.556, 7.308], [1.162, 1.699, 7.308], [1.162, 7.413, 7.308], [2.841, 2.872, 7.51], [-2.862, 2.872, 7.51], [0.008, 0.015, 7.51], [0.008, 5.728, 7.51], [-1.671, 6.908, 7.791], [4.032, 6.908, 7.791], [-1.183, 9.765, 7.792], [-1.183, 4.052, 7.792], [2.874, 5.556, 9.565], [-2.829, 5.556, 9.565], [-0.024, 8.412, 9.565], [-0.024, 2.699, 9.565], [2.492, 2.936, 9.552], [2.492, 8.65, 9.552], [-5.344, 5.793, 9.552], [0.359, 5.793, 9.552], [-1.231, 9.806, 11.308], [-1.231, 4.092, 11.308], [-1.621, 6.949, 11.308], [4.083, 6.949, 11.308], [0.0, 0.0, 11.568], [0.0, 5.713, 11.568], [2.852, 2.857, 11.568], [-2.852, 2.857, 11.568], [1.236, 1.616, 11.854], [1.236, 7.33, 11.854], [1.615, 4.473, 11.854], [-4.088, 4.473, 11.854], [-2.858, 5.84, 13.574], [2.824, 5.825, 13.592], [0.012, 2.982, 13.573], [0.024, 8.711, 13.578], [-2.524, 8.634, 13.587], [-2.488, 2.819, 13.601], [5.344, 5.644, 13.594], [-0.308, 5.568, 13.598], [1.545, 4.419, 15.596], [-4.138, 4.421, 15.355], [1.284, 1.6, 15.298], [1.322, 7.256, 15.319], [2.869, 2.854, 15.604], [-2.836, 2.872, 15.629], [5.724, 5.743, 15.607], [-0.021, 5.739, 15.628], [-1.585, 6.99, 15.609], [4.181, 7.046, 15.842], [-1.318, 9.92, 15.857], [-1.282, 4.156, 15.93], [2.792, 5.734, 17.469], [-2.753, 5.674, 17.568], [-0.038, 8.588, 17.486], [0.142, 2.734, 17.557], [2.765, 2.474, 17.651], [2.344, 8.509, 17.68], [-5.194, 5.779, 17.644], [0.067, 6.169, 17.697], [-1.284, 9.897, 19.055], [-1.369, 4.169, 18.918], [-1.87, 6.763, 20.01], [4.197, 7.039, 18.952], [-5.804, 5.743, 19.616], [-0.082, 5.5, 19.654], [2.881, 3.019, 19.641], [3.028, 8.553, 19.618], [1.182, 1.81, 20.007], [0.841, 7.249, 20.462], [1.533, 4.437, 19.086], [-4.148, 4.394, 19.983], [-2.189, 13.816, 22.144], [-0.351, 11.874, 22.193], [-4.104, 15.753, 22.026], [-4.029, 11.877, 22.061], [-2.198, 9.974, 22.089], [-5.973, 13.846, 22.05], [-0.305, 15.736, 22.103], [1.502, 13.752, 21.995], [-2.158, 17.647, 21.988], [-2.211, 15.749, 23.912], [-0.294, 13.808, 23.972], [1.614, 11.9, 23.938], [-4.101, 13.834, 23.957], [-2.242, 11.907, 23.974], [-0.283, 9.968, 23.952], [-6.013, 11.906, 23.946], [-4.107, 9.974, 23.897], [-2.211, 8.079, 23.904], [-2.204, 13.806, 25.888], [-0.303, 11.902, 25.888], [-4.105, 15.711, 25.888], [-4.105, 11.902, 25.888], [-2.204, 9.998, 25.888], [-6.006, 13.806, 25.888], [-0.303, 15.711, 25.888], [1.598, 13.806, 25.888], [-2.204, 17.615, 25.888], [-2.204, 15.711, 27.806], [-0.303, 13.806, 27.806], [1.598, 11.902, 27.806], [-4.105, 13.806, 27.806], [-2.204, 11.902, 27.806], [-0.303, 9.998, 27.806], [-6.006, 11.902, 27.806], [-4.105, 9.998, 27.806], [-2.204, 8.093, 27.806]]}, "notes_on_the_results": {"warnings": ["The ceramic's top, from which the height is taken, is at its highest O, and 0.59 Å above the bare face's. Of the atoms in its outer 1 Å, 4 of 8 O have risen by 0.11 to 0.59 Å and 4 of 8 O have sunk by 0.37 to 0.79 Å. The rest have kept their heights within 0.1 Å."]}, "run_times": ["search of a film's placings with PET-MAD (116 atoms): 116 s on 16 vCPUs (AMD EPYC).", "r²SCAN+rVV10 relaxation of a slab, 5 runs (36 to 116 atoms): 30 to 959 s each on 16 vCPUs (AMD EPYC, Intel Xeon).", "r²SCAN+rVV10 levels of a slab (116 atoms): 83 s on 16 vCPUs (AMD EPYC)."]}